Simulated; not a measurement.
{"formula": "Ba2Sr6PdAu", "space_group": "Fm-3m", "property": "electric field gradients and quadrupole couplings", "method": {"name": "r²SCAN", "program": "dft", "known_error": "In our tests on 74 crystals, 83 quadrupole couplings of various elements lay typically 10% from the measured ones, and within 25% four times in five, though small ones can be far off."}, "notes": ["The gradients are for atoms at rest. Vzz is the tensor's principal value of largest size. A coupling is the size of eQVzz/h, for the isotope's tabulated quadrupole moment Q (Stone, IAEA, INDC(NDS)-0833, 2021).", "Spin–orbit coupling is left out, which can move the gradients at and beside Au. In our tests it moved some heavy elements' by next to nothing, and Bi's in Bi₂Se₃ by over half."], "values": {"sites": {"Ba": {"Vzz_1e21_V_per_m2": 0.0}, "Sr": {"Vzz_1e21_V_per_m2": -6.85, "asymmetry": 0.0, "Vzz_axis": "along ⟨100⟩ (along its bonds to Au and Pd)", "isotope": "87Sr", "quadrupole_coupling_size_MHz": 50.5, "highest_NQR_line_MHz": 8.42}, "Pd": {"Vzz_1e21_V_per_m2": 0.0}, "Au": {"Vzz_1e21_V_per_m2": 0.0}}}, "structure": {"cell": {"a": 12.409}, "sites": [["Ba", "8c", 0.25, 0.25, 0.25], ["Sr", "24e", 0.2469, 0, 0], ["Pd", "4a", 0, 0, 0], ["Au", "4b", 0.5, 0.5, 0.5]], "relaxed_in": "r²SCAN", "starting_structure": "a calculated one from the Alexandria database"}, "ground_state": {"method": "r²SCAN", "program": "dft", "energy_above_hull_meV_per_atom": 13, "magnetic_order": "none"}, "notes_on_the_results": {"notes": ["Among the atoms of Sr, Vzz lies along 3 different directions."]}, "run_times": {"this_property": ["r²SCAN single point with electric field gradients (10 atoms, 1,024 k-points): 13 s on 16 vCPUs (AMD EPYC).", "r²SCAN single point with electric field gradients (10 atoms, 432 k-points): 18 s on 4 vCPUs (AMD EPYC).", "Together these used 4.7 vCPU-minutes."]}}